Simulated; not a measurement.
{"film": "amorphous In–Ga–Zn oxide (In:Ga:Zn = 2:3:1)", "defect": "one H in an oxygen vacancy", "method": "Plane-wave PAW DFT in VASP 6.6.1, with the potentials In_d, Ga_d_GW, Zn, O and H, at 450 eV, in a periodic amorphous cell of about 72 metal atoms, made self-consistent at the one k-point (¼, ¼, ¼). Each run begins with a rough one in PBEsol, which in a charged cell gives a BRMIX warning, as it starts from neutral atoms. Every run is a single point at a structure that r²SCAN relaxed in our DFT code, in a cell that a learned potential had quenched. A defect's structure is a minimum from a search about one site. It needn't be the lowest there, nor its charge the stable one. The cell has one defect for about 100 O, and a uniform background cancels any charge. Its O are matched to the perfect film's by the least movement, which also names any vacant site, and a distance from the defect is from the nearest of that site and its H. r²SCAN and LAK are meta-GGAs, and HSE06 is a screened hybrid. A quadrupole coupling, as NMR sees it, is C_Q = eQV_zz/h, where V_zz is the largest principal value in size of the electric field gradient at the nucleus, with the atoms at rest and no spin. η is that tensor's asymmetry, from 0 to 1, and near 1 the sign of C_Q means little. Q is 2.85783 for ²H, −25.58 for ¹⁷O, 772 for ¹¹⁵In, 107 for ⁷¹Ga and 122 for ⁶⁷Zn, in mb (Pyykkö, Mol. Phys. 116, 1328, 2018), the last good to 8%. The cores are frozen, so their polarisation is left out. The atoms described are any H, any hydroxyl's O, the nearest metal to any H on metal and, where electrons are trapped, the nearby metal or pair of metals whose spheres gain most s electrons in r²SCAN. Beside an H, those must also match the metals that hold the electrons in our DFT code. If that leaves no O or no metal, the most changed one is added, which is that within 4 Å whose 1s level the defect moves most, up or down. In, Ga and Zn count as bonded to O within 2.65, 2.35 and 2.5 Å, and to H within 2.45, 2.2 and 2.25, and H to O within 1.3.", "film's_making": "The film is modelled by 8 cubic, periodic and stoichiometric cells of 174 atoms, with no surface and no hydrogen of their own. A learned potential cooled each from a melt, at 10 K/ps from 1,900 to 700 K, at no pressure. r²SCAN relaxed the cells to zero pressure, though a cube keeps a shear stress of about 1 GPa, and aged them: it put a vacancy (neutral, and +2) or a proton at each O, or a hydride beside each metal atom, relaxed, undid that and relaxed again, and kept any form that was over 0.04 eV lower with no O–O or metal–metal bond. A wider search can still find lower ones. A sputtered or ALD film isn't made so, and its structure may differ.", "known_errors": "Against PySCF's r²SCAN with all electrons in 11 small molecules, the gradients at In, Ga and Zn were on average 10 to 12% too small with the usual potentials, and 2 to 4% with semicore ones, which free the next s and p shells. With either they were about 4% too small at O, and 3% too large at H. In four cells of amorphous InGaZnO₄, semicore potentials raised In's by 10%, Ga's by 9% and Zn's by 4%. No value here is corrected for that. In five defects' cells with the usual potentials, a cutoff of 600 eV or four k-points moved an element's in r²SCAN by under 1% on average. No larger cell was tried, and no second code has repeated a film.", "lab_check": "Against seven measured couplings of Zn, Ga and O in crystalline oxides and hydroxides, r²SCAN's median miss was 20%, which misses our bar of 15%, LAK's 20% and HSE06's 18%. r²SCAN's were 20 to 26% too small at three Ga, 43% at the one Zn, and up to 17% too large at three O. With semicore potentials, which we tried afterwards, its median miss was 18%. We found none at In or H, or in a film.", "series": "Quadrupole couplings: single H atoms in oxygen vacancies in amorphous In–Ga–Zn oxide (In:Ga:Zn = 2:3:1)", "cell": {"name": "cell 2, site 117", "atoms_with_no_defect": "In24 Ga36 Zn12 O102", "side_Å": 12.98, "film's_density_g/cm³": 5.81}, "charge": "−1", "hydrogen_is": "H on metal", "metals_about_the_vacant_site_in_the_perfect_film": "InGa2", "atoms_within_4_Å_of_the_defect_or_described_below,_by_their_numbers_in_this_cell,_xyz_in_Å": "the vacant site: -0.54 0.85 -0.31; H 173: 0.00 0.00 0.00; Ga 29: -0.49 -0.72 -1.27; Ga 45: -1.52 1.09 1.19; In 7: -1.91 2.14 -1.25; O 123: -1.78 0.20 -2.29; O 135: 2.38 -0.21 0.69; O 129: 0.13 1.16 2.34; O 114: 1.05 -1.12 -2.19; O 96: -1.32 -2.25 -0.73; O 107: -2.24 -0.69 1.53; Ga 55: 2.41 -1.11 -0.93; O 92: 0.50 -1.65 2.25; Ga 41: 1.57 -0.15 2.38; O 102: 1.39 1.87 -2.22; O 79: -0.75 3.86 -1.12; O 85: -3.66 1.19 -0.42; In 13: -1.16 -2.66 1.30; Zn 60: -3.80 0.00 -1.91; O 104: -2.46 1.70 2.91; Ga 46: 1.08 2.84 2.58; In 20: 1.17 3.95 -1.93; O 154: 0.60 -3.84 0.41", "about_this_form": ["A wider search in r²SCAN has since found a lower form at this site and charge.", "In r²SCAN this form's highest filled level lies over the conduction edge or within 0.3 eV of it, so in a larger cell the band may take its electrons.", "Its H is bonded as at charge +1, and metals nearby trap the two further electrons. Except in Ga-rich films with no In, such forms nearly always lie over their site's form at +1 in HSE06, even with the Fermi level at the conduction edge."], "nuclei": [{"nucleus": "²H of atom 173", "is": "an H on metal", "neighbours_(and_how_many_O_each_metal_has)": "Ga at 1.54 Å (3 O); nearest O at 2.48 and 2.61 Å", "C_Q_MHz": {"r²SCAN": 0.08, "LAK": 0.084, "HSE06": 0.081}, "η": {"r²SCAN": 0.11, "LAK": 0.12, "HSE06": 0.11}}, {"nucleus": "¹⁷O of atom 85", "is": "the most changed O within 4 Å", "neighbours_(and_how_many_O_each_metal_has)": "Ga at 1.79 Å (4 O), Zn at 1.91 Å (4 O), In at 2.16 Å (4 O)", "from_the_defect_Å": 3.14, "in_the_perfect_film": "Ga at 1.84 Å (4 O), Ga at 2.10 Å (5 O), Zn at 2.11 Å (4 O), In at 2.25 Å (6 O)", "moved_from_there_Å": 0.64, "in_the_perfect_film_in_r²SCAN": {"C_Q_MHz": 3.01, "η": 0.46}, "C_Q_MHz": {"r²SCAN": -3.86, "LAK": -3.74, "HSE06": -4.05}, "η": {"r²SCAN": 0.34, "LAK": 0.29, "HSE06": 0.34}}, {"nucleus": "⁷¹Ga of atom 29", "is": "the nearest metal to an H on metal", "neighbours": "O at 1.82, 1.83 and 1.88 Å; H at 1.54 Å; nearest metal Ga at 2.95 Å", "from_the_defect_Å": 1.54, "in_the_perfect_film": "O at 1.81, 1.82, 1.84 and 1.90 Å; nearest metal In at 2.97 Å", "moved_from_there_Å": 0.18, "in_the_perfect_film_in_r²SCAN": {"C_Q_MHz": 19.5, "η": 0.25}, "C_Q_MHz": {"r²SCAN": -15.6, "LAK": -15.4, "HSE06": -15.9}, "η": {"r²SCAN": 0.77, "LAK": 0.77, "HSE06": 0.76}}, {"nucleus": "⁷¹Ga of atom 45", "is": "a metal with a share of the trapped electrons", "neighbours": "O at 1.94, 2.01 and 2.05 Å; nearest metal In at 2.68 Å", "from_the_defect_Å": 1.8, "in_the_perfect_film": "O at 1.84, 1.86, 1.99, 2.05 and 2.10 Å; nearest metal In at 3.05 Å", "moved_from_there_Å": 0.25, "s_electrons_gained_in_r²SCAN": 0.2, "in_the_perfect_film_in_r²SCAN": {"C_Q_MHz": -22.7, "η": 0.61}, "C_Q_MHz": {"r²SCAN": -28.0, "LAK": -30.0, "HSE06": -29.4}, "η": {"r²SCAN": 0.48, "LAK": 0.46, "HSE06": 0.47}}, {"nucleus": "¹¹⁵In of atom 7", "is": "a metal with a share of the trapped electrons", "neighbours": "O at 2.07, 2.14, 2.16 and 2.21 Å; nearest metal Ga at 2.68 Å", "from_the_defect_Å": 2.1, "in_the_perfect_film": "O at 2.05, 2.12, 2.15, 2.21, 2.25 and 2.27 Å; nearest metal Zn at 2.94 Å", "moved_from_there_Å": 0.53, "s_electrons_gained_in_r²SCAN": 0.09, "in_the_perfect_film_in_r²SCAN": {"C_Q_MHz": 219, "η": 0.48}, "C_Q_MHz": {"r²SCAN": 344, "LAK": 346, "HSE06": 363}, "η": {"r²SCAN": 0.08, "LAK": 0.07, "HSE06": 0.08}}], "other_atoms_within_4_Å": {"columns": "the atom (and its neighbours), its distance from the defect in Å, C_Q in MHz in the perfect film in r²SCAN, the same here in r²SCAN, LAK and HSE06, and η here in r²SCAN", "rows": ["O 123 (InGaZn2) 2.43 2.88 4.10 3.90 4.22 0.37", "O 135 (Ga2Zn) 2.48 5.08 5.05 4.73 5.24 0.94", "O 129 (InGa3) 2.61 2.14 1.75 1.68 1.79 0.52", "O 114 (Ga2Zn) 2.67 6.43 5.75 5.37 5.96 0.14", "O 96 (InGa2) 2.71 6.44 5.82 5.48 6.00 0.15", "O 107 (In2GaZn) 2.80 3.17 2.97 2.75 3.16 0.67", "Ga 55 (4 O) 2.81 11.0 13.0 12.9 13.2 0.24", "O 92 (InGa2) 2.83 5.09 5.08 4.70 5.33 0.43", "Ga 41 (5 O) 2.85 7.9 8.7 8.8 9.0 0.28", "O 102 (InGaZn) 2.90 4.72 3.73 3.53 3.82 0.58", "O 79 (In2Ga) 3.12 5.56 5.64 5.28 5.85 0.21", "In 13 (6 O) 3.18 202 208 206 219 0.95", "Zn 60 (4 O) 3.73 15.4 21.2 21.5 21.2 0.45", "O 104 (In2Ga2) 3.84 -2.88 -2.17 -2.09 -2.29 0.53", "Ga 46 (4 O) 3.86 -26.3 -26.1 -26.2 -27.4 0.68", "In 20 (5 O) 3.90 -124 -144 -142 -153 0.71", "O 154 (InGa2) 3.91 6.28 6.29 5.87 6.51 0.14"]}, "run_times": ["r²SCAN ground state, with core levels and field gradients, in VASP, 2 runs (174 atoms): 697 to 1,050 s each on 16 vCPUs (AMD EPYC).", "LAK ground state, with core levels and field gradients, in VASP (174 atoms): 1,193 s on 16 vCPUs (AMD EPYC).", "HSE06 ground state, with core levels and field gradients, in VASP (174 atoms): 4,696 s on 16 vCPUs (AMD EPYC)."]}